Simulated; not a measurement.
{"formula": "Ni2Fe3Nb(PO4)6", "space_group": "R3", "property": "band gap", "method": {"name": "HSE06, without phonons or spin–orbit coupling", "program": "dft", "known_error": "In our tests on 44 magnetic insulators of 3d metals, HSE06 missed the measured gap, mostly an edge of absorption, by 0.7 eV on average, and was usually too wide."}, "notes": ["Excitations within a partly filled d shell can absorb light far below this gap.", "The remaining notes are on the crystal's structure and ground state.", "r²SCAN+U can choose the wrong magnetic order, or give one to a crystal that really has none."], "caution": "The crystal's structure or ground state is in some doubt; see the notes after the results.", "structure": {"cell": {"a": 8.59, "c": 20.488}, "sites": [["Ni", "3a", 0, 0, -0.0018], ["Ni", "3a", 0, 0, 0.495], ["Fe", "3a", 0, 0, 0.1398], ["Fe", "3a", 0, 0, 0.3508], ["Fe", "3a", 0, 0, 0.6373], ["Nb", "3a", 0, 0, 0.8509], ["P", "9b", 0.0041, 0.7086, 0.2446], ["P", "9b", 0.0332, 0.366, 0.4081], ["O", "9b", 0.003, 0.8035, 0.3064], ["O", "9b", 0.0124, 0.1955, 0.8025], ["O", "9b", 0.0095, 0.8308, 0.9185], ["O", "9b", 0.0199, 0.1843, 0.4214], ["O", "9b", 0.1398, 0.4647, 0.3488], ["O", "9b", 0.1451, 0.6822, 0.8503], ["O", "9b", 0.1664, 0.4873, 0.7356], ["O", "9b", 0.169, 0.6856, 0.2351]], "relaxed_in": "r²SCAN+U (U = 2.4 eV on Ni and 2.5 eV on Fe)", "starting_structure": "a calculated one from the Materials Project"}, "values": {"band_gap_eV": 4.05, "gap_type": "direct", "valence_top_at": "Γ", "conduction_bottom_at": "Γ", "least_direct_gap_eV": 4.05, "sizes_of_the_largest_moments_within_atomic_spheres_μB": {"Fe": 4.06, "Ni": 1.77}}, "ground_state": {"method": "r²SCAN+U", "program": "dft", "energy_above_hull_meV_per_atom": 26, "band_gap_eV": 2.91, "magnetic_order": "ferrimagnetic", "kind_of_order_is_decided_in_this_method": false}, "notes_on_the_results": {"notes": ["Both edges belong to the minority spin.", "The remaining notes are on the crystal's structure and ground state.", "The magnetic order is undecided, since the lowest states are too close to rank with confidence."]}, "run_times": {"this_property": ["HSE06 single point with band energies (36 atoms, 16 k-points, bands at 2 k-points, spin-polarised): 1.9 min on 16 vCPUs (AMD EPYC)."]}}